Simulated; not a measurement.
{"formula": "LaPdAs", "space_group": "P-6m2", "property": "optical response and colour of a metal", "method": {"name": "r²SCAN", "program": "dft", "known_error": "In our tests on 21 metals, its reflectance near 633 nm missed the measured one by 4 percentage points in the median, but by 19 to 28 in copper, TiN and AuAl₂, and in an earlier test by 38 in VN."}, "notes": ["The spectrum is that of independent particles, without local fields or spin–orbit coupling. The free electrons' damping isn't calculated, but taken as 0.1 eV. The transitions between bands are smeared by 0.1 eV, and their lifetimes, which would smooth peaks and dips, are left out.", "A reflectance is a flat surface's at normal incidence, and the colour is that of its mirror reflection in daylight. They and ε are means over polarisations. The film is free-standing and has that mean ε, and the sunlight is AM1.5G. The sphere is far smaller than the wavelength, and a value for a range is a mean over photon energy.", "r²SCAN misplaces the f levels of La, so the transitions from or to them are unreliable.", "The lowest plasmon is taken as the first energy at which ε₁ rises through zero with an ε₂ under 2, or under 5 if that zero is sharp. The strongest peak of energy loss can lie far higher. Over 8 eV ε₁ often grazes zero, so the plasmon can be many eV wide, and another zero could have counted. Its energy hasn't been tested against measurement."], "caution": "The crystal's structure or ground state is in some doubt; see the notes after the results.", "values": {"unscreened_plasma_energy_of_free_electrons_eV": 2.01, "least_unscreened_plasma_energy_over_polarisations_eV": 1.66, "polarisation_of_plasmon_and_onset": "across c", "lowest_plasmon_eV": 12.8, "interband_onset_eV": null, "reflectance_percent": {"450 nm": 45, "550 nm": 44, "633 nm": 54, "650 nm": 54}, "permittivity_at_633_nm": {"ε1": 8.9, "ε2": 26}, "interband_ε2": {"0.5 eV": 2.8, "0.75 eV": 3.1, "1 eV": 3.4, "1.25 eV": 6.5, "1.5 eV": 11, "2 eV": 24, "3 eV": 13, "5 eV": 10}, "colour_CIELAB": {"L*": 74, "a*": 6, "b*": 2, "C*": 6}, "sunlight_absorbed_by_an_opaque_piece_percent": 56, "daylight_through_a_10_nm_film_percent": 27, "width_of_hyperbolic_range_eV": 0.0, "absorption_of_a_small_sphere_in_water_um2_per_um3": {"400 to 700 nm": 13, "700 to 1350 nm": 1.9}, "mean_interband_ε2_from_800_to_2500_nm": 5.2}, "structure": {"cell": {"a": 4.382, "c": 4.064}, "sites": [["La", "1a", 0, 0, 0], ["Pd", "1d", "1/3", "2/3", 0.5], ["As", "1f", "2/3", "1/3", 0.5]], "relaxed_in": "r²SCAN", "starting_structure": "a calculated one from the Alexandria database"}, "ground_state": {"method": "r²SCAN", "program": "dft", "energy_above_hull_meV_per_atom": 18, "magnetic_order": "none"}, "notes_on_the_results": {"notes": ["The free electrons' plasma energy is 2.01 eV (2.2 across c and 1.7 along c). The plasmon is given for light polarised across c, where the crystal conducts best. That polarisation's ε₁ first rises through zero at 0.51 eV, but with an ε₂ of 7.4 that is too damped to count as a plasmon. The lowest zero that is sharp, or has little loss, is the plasmon at 12.80 eV. By axis, the lowest plasmons are: none under 8 eV (a zero at 0.51 eV is too damped) across c and 7.55 eV (a zero at 0.40 eV is too damped) along c.", "Up to 8 eV, the mean ε₂ of the transitions between bands has a local peak of 27 at 1.9 eV. For light polarised across c, the ε₂ of the transitions between bands is already over 1 at 0.3 eV, the lowest energy that is looked at, so no onset is given. A clear window, in which it stays under 1 just above the plasmon, is looked for only where the plasmon lies under 5 eV.", "At 633 nm, depending on the polarisation, it reflects 56% across c and 49% along c, a contrast of 7 points.", "The absorption of a small sphere of it in water has no strong, clear peak between 0.5 and 5 eV, but rises to 48 μm² per μm³ by 5 eV. The sphere's plasmon needs ε₁ near −3.5 and a small ε₂.", "From 6.36 eV to 7.29 eV, ε₁ is negative for one polarisation and positive for another, and that is the widest of several such stretches. But to count as hyperbolic it has to be larger in size than ε₂ in both, and no such range is 0.05 eV wide. Within that stretch it comes nearest at 6.75 eV, where ε is −1.3 + 5.0i across c and 1.2 + 4.3i along c.", "The remaining notes are on the crystal's structure and ground state.", "The crystal lies 18 meV per atom above another structure of this formula, one from the Materials Project in space group P6_3/mmc."]}, "run_times": {"this_property": ["r²SCAN single point with independent-particle optics (3 atoms, 1,100 k-points, 60 bands, k·p interpolation between the k-points): 45 s on 4 vCPUs (Intel Xeon)."]}}